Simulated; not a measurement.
{"material": "KSbO₃/BaTiO₃ on Sr₀.₅Pb₀.₅TiO₃(001)", "family": "junctions of perovskite oxides", "design": {"substrate": "Sr0.5Pb0.5TiO3", "face": "001", "first": "KSbO3", "second": "BaTiO3"}, "method": "PAW at 520 eV. Each layer is relaxed in r²SCAN as a strained bulk crystal. Its band edges are those of a dielectric-dependent hybrid, which is PBE0 with its share of exact exchange set once to the inverse of the layer's electronic permittivity in r²SCAN. r²SCAN adds the shifts from a finer k-mesh and from spin–orbit coupling. The potentials at the atoms of an r²SCAN superlattice line up the two layers, whose middles are held while the interfaces relax, and the barriers are the mean of its two interfaces'.", "check_against_measurements": {"summary": "The barrier for holes was compared with five measured junctions (Schafranek et al., 2011; Treske et al., 2015; Baniecki et al., 2017; Kim et al., 2019; Hoffmann et al., 2026), which are too few for a verdict. Two of the five are photoemission values that their authors think 0.3 and 0.4 eV too small, and two more junctions were left out since laboratories disagree. Its mean error was 0.58 eV in a value, more than the measured values' mean size of 0.34 eV, and 0.43 eV in a change between two junctions, which beats predicting no change (0.73 eV) only through one of the five. Two barriers calculated as 1.1 eV were measured as 0.16 and 0.30 eV, and one calculated as −0.54 eV as 0.15 eV. HSE06, which hadn't been chosen beforehand, did better on the same five, with 0.37 eV in a value and 0.16 eV in a change. The barrier for electrons did worse than predicting no change, with a mean error of 1.2 eV on six junctions, whose values were derived from valence offsets and gaps, or from tunnelling fits that their authors call underestimates (Kim et al., 2017 and 2019; Cho et al., 2021). Alloys and the gaps are unchecked.", "properties": {"barrier for holes": {"bar": "missed, with too few cases, an error in a change of 0.43 eV, against a bar of 0.35 and 0.73 for predicting no change, and an error in a value of 0.58 eV, against a bar of 0.17", "least_change_taken_as_resolved": "0.75 eV"}}, "failed": {"barrier for electrons": "an error in a change of 0.83 eV, against a bar of 0.13 and 0.27 for predicting no change"}}, "no_result": "The superlattice has next to no gap in r²SCAN, so electrons cross between its layers, and its potential doesn't give the offsets.", "run_times": ["r²SCAN relaxation of a strained layer in the DFT code, 4 runs (20 atoms): 29 to 110 s each on 16 vCPUs (Intel Xeon).", "r²SCAN bands and permittivity of a strained layer in the DFT code, 2 runs (20 atoms): 53 to 145 s each on 16 vCPUs (Intel Xeon).", "r²SCAN, HSE06, dielectric-dependent hybrid and spin–orbit levels of a strained layer in the DFT code, 2 runs (20 atoms): 115 to 131 s each on 16 vCPUs (Intel Xeon).", "r²SCAN relaxation of the superlattice (120 atoms): 355 s on 16 vCPUs (Intel Xeon)."]}